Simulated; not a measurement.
{"formula": "Rh14ZnAl", "space_group": "P4/mmm", "property": "magnetic ground state among collinear orders", "method": {"name": "r²SCAN", "program": "dft", "known_error": "On metals with no moment on V to Ni or in an f shell in our tests, it told rightly whether a magnet has a net moment or is an antiferromagnet in 4 of 7, gave moments to 7 of 18 that have no magnetic order, and made weak magnets' moments several times too large. Its competing phases and elements may have used any of our builds. Put on one zero, their energies agreed within 0.13 meV per atom in nine of ten, but about one magnetic run in fifty ended in another state."}, "values": {"magnetic_order": "none", "kind_of_order_is_decided_in_this_method": true, "net_moment_μB_per_formula_unit": 0.0}, "structure": {"cell": {"a": 5.364, "c": 7.618}, "sites": [["Rh", "1a", 0, 0, 0], ["Rh", "1c", 0.5, 0.5, 0], ["Rh", "2e", 0, 0.5, 0.5], ["Rh", "2f", 0, 0.5, 0], ["Rh", "8r", 0.2507, 0.2507, 0.2477], ["Zn", "1b", 0, 0, 0.5], ["Al", "1d", 0.5, 0.5, 0.5]], "relaxed_in": "r²SCAN", "starting_structure": "a calculated one from the Alexandria database"}, "ground_state": {"method": "r²SCAN", "program": "dft", "energy_above_hull_meV_per_atom": 48}, "notes_on_the_results": {"notes": ["No lower state came from starting with parallel or opposed spins."]}}